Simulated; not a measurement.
{"material": "amorphous P₂Zr₂O₉ on GaAs", "family": "amorphous insulators on silicon, germanium and other cubic channels", "design": {"channel": "GaAs", "host": "Zr", "guest": "P", "share": 0.5, "nitrogen": 0}, "what": "one periodic stack of amorphous P₂Zr₂O₉ and GaAs(001), with two interfaces", "formula": "Ga48Zr20As40O102P20", "method": "A stack is periodic, with two abrupt interfaces on GaAs(001), and has no native oxide, interlayer, hydrogen or fixed charge. Both of the channel's faces end in Ga. The insulator has just enough extra anions to take the electrons of the faces' cut bonds. The insulator was melted and quenched between the faces by the learned potential PET-MAD, with every mass set to 25 u, under restraints that keep the channel whole, its back bonds free of anions, the anions apart and the film unpolarised. Then r²SCAN relaxed it for up to about eight steps at one k-point, with the channel's inner planes held, and lined up the two sides by the potentials at their atoms. The insulator's edges are medians over 6 cells of the glass alone, which PET-MAD quenched and r²SCAN relaxed. They are from PBE0 with 1/ε∞ of exact exchange, in one snapshot of PET-MAD's zero-point and 300 K vibrations. The channel's edges are HSE06's at r²SCAN's lattice, with the valence edge raised as spin–orbit coupling raises r²SCAN's. The code is our DFT code, but for the channel's lattice and spin–orbit shift and the glass's ε∞, which are VASP's.", "check_against_measurements": {"summary": "This method failed its check, against internal photoemission from one group on 12 channels and photoemission from seven groups on silicon. Between channels, a change in the insulator's conduction edge over the channel's valence edge was 0.68 eV off (root mean square), where 0.5 was allowed and predicting no change gives 0.70. A change of insulator was 0.69 eV off for electrons, against 0.64, and 0.87 for holes, against 0.92. Without silica, both were about twice as far off as predicting no change. Against internal photoemission, the conduction edges of insulators other than silica lay 0.5 eV too low on silicon, on average, and 0.5 eV too high on germanium. Barriers for holes were 0.7 eV too high on average, and Al₂O₃'s and HfO₂'s on silicon 0.9 to 2.3 eV too high. Nine of the alloy channels weren't compared, SiGe among them. The channel's gap, which the barrier for electrons subtracts, is unchecked, as are the density, the permittivity and the bonds.", "properties": {}}, "caveats": ["The potential feels no long-range field, and it sets where the ions near the interface end up, and so the interface's dipole. Melting eight pairs again in r²SCAN moved their mean barriers by up to 0.7 eV, and the standard errors leave that out.", "A stack has a gap if r²SCAN gives it over 0.3 eV at its one k-point. The others are averaged in, and the mean is unsound if they are the majority.", "By our own rule, a cell is partly crystallised if its cations' strongest Bragg peak is over half a perfect crystal's. Glassy ones have 0.15 to 0.4 of it, and some lie between.", "The hybrid's gaps of these glasses can miss those of real films by about 2 eV either way. Silica's is 9.9 eV against a measured 8.9 (Afanas'ev and Stesmans, 2000)."], "this_stack": {"electron_barrier_ev": 2.351, "hole_barrier_ev": 4.032, "r2scan_gap_at_one_k_point_ev": 1.805}, "mean_of_all_stacks": {"electron_barrier_ev": 2.627, "hole_barrier_ev": 3.757, "percent_with_a_gap": 70.0}, "partly_crystallised": false, "strongest_bragg_peak_of_the_cations": 0.183, "mean_atom_of_the_channel_faces": {"bonds_to_insulator_anions": 2.062, "bonds_to_insulator_cations": 0.188, "bonds_along_the_face": 0.0, "share_with_under_four_bonds": 0.0}, "largest_force_left_ev_angstrom": 0.06, "quench_ps": 13.8, "structure_from_learned_potential": {"lattice_angstrom": [[11.336, 0.0, 0.0], [0.0, 11.336, 0.0], [0.0, 0.0, 35.69]], "sites_fractional": [["Ga", 0.9705, 0.976, 0.4062], ["Ga", 0.2759, 0.2661, 0.3925], ["Ga", 0.0201, 0.5069, 0.3932], ["Ga", 0.2593, 0.7776, 0.3982], ["Ga", 0.486, 0.9655, 0.4056], ["Ga", 0.7344, 0.2432, 0.3885], ["Ga", 0.4843, 0.4828, 0.3944], ["Ga", 0.7548, 0.7691, 0.3996], ["As", 0.1317, 0.374, 0.3548], ["As", 0.3831, 0.1131, 0.3602], ["As", 0.1164, 0.884, 0.3605], ["As", 0.3722, 0.6306, 0.3594], ["As", 0.6211, 0.38, 0.3528], ["As", 0.8816, 0.1211, 0.3596], ["As", 0.6205, 0.8744, 0.3579], ["As", 0.8734, 0.6273, 0.3616], ["Ga", 0.9987, 0.2468, 0.3177], ["Ga", 0.249, 0.003, 0.3196], ["Ga", 0.0018, 0.7528, 0.3193], ["Ga", 0.2545, 0.5069, 0.317], ["Ga", 0.4971, 0.2432, 0.3177], ["Ga", 0.7494, 0.0007, 0.319], ["Ga", 0.4995, 0.7492, 0.3183], ["Ga", 0.7524, 0.5027, 0.3173], ["As", 0.125, 0.125, 0.2779], ["As", 0.375, 0.375, 0.2779], ["As", 0.125, 0.625, 0.2779], ["As", 0.375, 0.875, 0.2779], ["As", 0.625, 0.125, 0.2779], ["As", 0.875, 0.375, 0.2779], ["As", 0.625, 0.625, 0.2779], ["As", 0.875, 0.875, 0.2779], ["Ga", 0.0, 0.0, 0.2382], ["Ga", 0.25, 0.25, 0.2382], ["Ga", 0.0, 0.5, 0.2382], ["Ga", 0.25, 0.75, 0.2382], ["Ga", 0.5, 0.0, 0.2382], ["Ga", 0.75, 0.25, 0.2382], ["Ga", 0.5, 0.5, 0.2382], ["Ga", 0.75, 0.75, 0.2382], ["As", 0.125, 0.375, 0.1985], ["As", 0.375, 0.125, 0.1985], ["As", 0.125, 0.875, 0.1985], ["As", 0.375, 0.625, 0.1985], ["As", 0.625, 0.375, 0.1985], ["As", 0.875, 0.125, 0.1985], ["As", 0.625, 0.875, 0.1985], ["As", 0.875, 0.625, 0.1985], ["Ga", 0.0, 0.25, 0.1588], ["Ga", 0.25, 0.0, 0.1588], ["Ga", 0.0, 0.75, 0.1588], ["Ga", 0.25, 0.5, 0.1588], ["Ga", 0.5, 0.25, 0.1588], ["Ga", 0.75, 0.0, 0.1588], ["Ga", 0.5, 0.75, 0.1588], ["Ga", 0.75, 0.5, 0.1588], ["As", 0.125, 0.125, 0.1191], ["As", 0.375, 0.375, 0.1191], ["As", 0.125, 0.625, 0.1191], ["As", 0.375, 0.875, 0.1191], ["As", 0.625, 0.125, 0.1191], ["As", 0.875, 0.375, 0.1191], ["As", 0.625, 0.625, 0.1191], ["As", 0.875, 0.875, 0.1191], ["Ga", 0.9967, 0.0013, 0.0764], ["Ga", 0.2576, 0.248, 0.0813], ["Ga", 0.9993, 0.4992, 0.0799], ["Ga", 0.2389, 0.7634, 0.0808], ["Ga", 0.5028, 0.9974, 0.0795], ["Ga", 0.7516, 0.2554, 0.0766], ["Ga", 0.498, 0.4996, 0.0782], ["Ga", 0.7552, 0.747, 0.0793], ["As", 0.1338, 0.3747, 0.0448], ["As", 0.3819, 0.1288, 0.041], ["As", 0.1313, 0.8873, 0.0346], ["As", 0.3593, 0.632, 0.046], ["As", 0.6261, 0.3822, 0.0343], ["As", 0.8774, 0.1311, 0.0346], ["As", 0.6255, 0.8663, 0.0417], ["As", 0.8854, 0.628, 0.0377], ["Ga", 0.0527, 0.2295, 0.0023], ["Ga", 0.269, 0.0168, 0.9944], ["Ga", 0.0295, 0.737, 0.9972], ["Ga", 0.2263, 0.5257, 0.0052], ["Ga", 0.5248, 0.222, 0.9985], ["Ga", 0.7305, 0.0051, 0.0014], ["Ga", 0.4633, 0.764, 0.0071], ["Ga", 0.7543, 0.5166, 0.9964], ["O", 0.8861, 0.8619, 0.8377], ["Zr", 0.3307, 0.6085, 0.5115], ["Zr", 0.4675, 0.3799, 0.4698], ["O", 0.2878, 0.5856, 0.5687], ["O", 0.4509, 0.4868, 0.5126], ["Zr", 0.2436, 0.177, 0.9172], ["P", 0.3387, 0.7721, 0.8843], ["P", 0.3976, 0.6632, 0.6721], ["O", 0.9736, 0.5069, 0.9226], ["O", 0.0673, 0.5023, 0.4422], ["O", 0.7088, 0.9657, 0.7041], ["O", 0.7675, 0.7574, 0.7219], ["O", 0.4318, 0.8527, 0.9006], ["O", 0.3908, 0.3572, 0.4138], ["O", 0.3559, 0.4607, 0.9808], ["Zr", 0.5401, 0.5218, 0.8699], ["O", 0.8495, 0.3131, 0.7824], ["P", 0.7225, 0.346, 0.8727], ["Zr", 0.2796, 0.5528, 0.8269], ["O", 0.0051, 0.499, 0.7859], ["O", 0.3756, 0.0113, 0.5385], ["O", 0.4526, 0.28, 0.9544], ["P", 0.6809, 0.1829, 0.454], ["O", 0.5001, 0.6649, 0.9656], ["Zr", 0.3915, 0.9329, 0.4879], ["Zr", 0.842, 0.4904, 0.8041], ["O", 0.8299, 0.3965, 0.8522], ["O", 0.5754, 0.7061, 0.7474], ["O", 0.219, 0.4918, 0.7735], ["Zr", 0.7967, 0.9328, 0.7489], ["O", 0.1423, 0.0153, 0.7873], ["O", 0.6775, 0.7494, 0.4431], ["P", 0.9788, 0.763, 0.8378], ["O", 0.2596, 0.352, 0.9291], ["O", 0.3971, 0.6641, 0.8641], ["Zr", 0.7307, 0.7536, 0.851], ["O", 0.0391, 0.3593, 0.9698], ["O", 0.0354, 0.7553, 0.8768], ["O", 0.3345, 0.0093, 0.642], ["O", 0.552, 0.4956, 0.4396], ["O", 0.3315, 0.0485, 0.9438], ["P", 0.099, 0.0089, 0.4894], ["Zr", 0.2386, 0.8633, 0.7981], ["Zr", 0.2545, 0.6613, 0.7368], ["O", 0.2591, 0.7262, 0.916], ["O", 0.7399, 0.2136, 0.8805], ["O", 0.4159, 0.4586, 0.8352], ["O", 0.7557, 0.0197, 0.5583], ["O", 0.3946, 0.895, 0.9871], ["O", 0.8252, 0.4069, 0.9655], ["O", 0.6006, 0.8694, 0.8348], ["Zr", 0.1022, 0.6352, 0.9125], ["O", 0.7398, 0.0795, 0.4733], ["O", 0.7334, 0.8185, 0.5754], ["O", 0.9748, 0.9573, 0.7436], ["O", 0.6812, 0.4297, 0.9031], ["O", 0.4127, 0.9162, 0.798], ["O", 0.3464, 0.1003, 0.4625], ["O", 0.6097, 0.9362, 0.7668], ["Zr", 0.7115, 0.8923, 0.4718], ["O", 0.7533, 0.7698, 0.7879], ["Zr", 0.8902, 0.8989, 0.5517], ["O", 0.2962, 0.7509, 0.6809], ["O", 0.9949, 0.829, 0.5958], ["P", 0.8928, 0.188, 0.7874], ["O", 0.6007, 0.0846, 0.9796], ["O", 0.383, 0.7729, 0.594], ["O", 0.1489, 0.6974, 0.4282], ["O", 0.5885, 0.2456, 0.4785], ["Zr", 0.2621, 0.9431, 0.6873], ["O", 0.6757, 0.591, 0.8369], ["O", 0.1997, 0.9221, 0.4875], ["O", 0.5485, 0.0758, 0.8167], ["O", 0.1304, 0.6218, 0.9751], ["O", 0.4258, 0.9337, 0.7103], ["O", 0.3047, 0.6925, 0.791], ["Zr", 0.5723, 0.8541, 0.7085], ["Zr", 0.5283, 0.1748, 0.8623], ["O", 0.1012, 0.1425, 0.8885], ["O", 0.1536, 0.1385, 0.4966], ["O", 0.985, 0.7889, 0.947], ["P", 0.3012, 0.67, 0.6003], ["O", 0.0949, 0.5924, 0.729], ["O", 0.185, 0.2201, 0.433], ["O", 0.6077, 0.344, 0.8471], ["O", 0.8049, 0.8026, 0.9054], ["O", 0.0296, 0.0175, 0.4528], ["O", 0.8251, 0.9135, 0.9694], ["O", 0.7733, 0.2744, 0.4392], ["P", 0.7079, 0.6911, 0.7547], ["O", 0.3576, 0.8742, 0.4236], ["O", 0.7173, 0.6398, 0.9636], ["O", 0.1564, 0.137, 0.9758], ["O", 0.1444, 0.6256, 0.4972], ["O", 0.3587, 0.5988, 0.6344], ["O", 0.897, 0.6498, 0.8348], ["O", 0.0789, 0.3661, 0.7322], ["P", 0.1608, 0.5932, 0.456], ["O", 0.5608, 0.9562, 0.5905], ["O", 0.195, 0.9153, 0.586], ["O", 0.0729, 0.7725, 0.808], ["P", 0.1171, 0.8446, 0.6118], ["O", 0.3898, 0.7631, 0.5042], ["O", 0.9246, 0.2883, 0.9163], ["P", 0.3797, 0.3928, 0.9448], ["O", 0.6233, 0.1443, 0.4153], ["P", 0.2516, 0.1921, 0.4696], ["O", 0.8024, 0.095, 0.7761], ["O", 0.54, 0.9582, 0.4547], ["Zr", 0.3781, 0.9553, 0.5894], ["O", 0.2194, 0.8343, 0.7417], ["P", 0.9395, 0.3937, 0.943], ["P", 0.0736, 0.0471, 0.7517], ["O", 0.2896, 0.5471, 0.4555], ["Zr", 0.9321, 0.1425, 0.8841], ["O", 0.8425, 0.835, 0.5052], ["P", 0.6125, 0.7018, 0.9446], ["O", 0.8403, 0.8946, 0.4213], ["O", 0.3028, 0.3007, 0.4879], ["O", 0.154, 0.0629, 0.7182], ["O", 0.5653, 0.0665, 0.901], ["O", 0.7476, 0.5638, 0.7612], ["Zr", 0.4943, 0.9677, 0.9403], ["O", 0.9224, 0.9868, 0.9126], ["O", 0.5148, 0.7263, 0.6682], ["O", 0.6022, 0.9007, 0.5229], ["O", 0.1193, 0.8861, 0.6523], ["O", 0.9314, 0.1629, 0.8279], ["O", 0.2645, 0.8383, 0.8553], ["P", 0.6571, 0.9226, 0.5622], ["O", 0.3642, 0.1911, 0.876], ["O", 0.0064, 0.1668, 0.7617], ["P", 0.8814, 0.8725, 0.9327], ["O", 0.1756, 0.7114, 0.6133], ["O", 0.3874, 0.5759, 0.7043], ["O", 0.0209, 0.9922, 0.5237], ["O", 0.4445, 0.4661, 0.9161], ["O", 0.1696, 0.5483, 0.8699], ["P", 0.5416, 0.9459, 0.804], ["O", 0.6179, 0.8367, 0.9494], ["O", 0.61, 0.673, 0.9021], ["P", 0.0944, 0.4753, 0.7529]]}, "structure_after_r2scan": {"lattice_angstrom": [[11.336, 0.0, 0.0], [0.0, 11.336, 0.0], [0.0, 0.0, 35.69]], "sites_fractional": [["Ga", 0.9645, 0.9751, 0.4052], ["Ga", 0.2707, 0.2651, 0.3915], ["Ga", 0.0281, 0.5213, 0.394], ["Ga", 0.2561, 0.7672, 0.3954], ["Ga", 0.4772, 0.9619, 0.4043], ["Ga", 0.7324, 0.2391, 0.3881], ["Ga", 0.4832, 0.4778, 0.3939], ["Ga", 0.7521, 0.7671, 0.3974], ["As", 0.1298, 0.3788, 0.3551], ["As", 0.3787, 0.1113, 0.3598], ["As", 0.1129, 0.8815, 0.3604], ["As", 0.3746, 0.6269, 0.3583], ["As", 0.6211, 0.3775, 0.3527], ["As", 0.881, 0.1207, 0.3589], ["As", 0.6172, 0.8748, 0.3572], ["As", 0.8735, 0.6271, 0.361], ["Ga", 0.9993, 0.2488, 0.3179], ["Ga", 0.2465, 0.0002, 0.3193], ["Ga", 0.0001, 0.7512, 0.3189], ["Ga", 0.254, 0.5051, 0.3166], ["Ga", 0.4952, 0.2413, 0.3177], ["Ga", 0.748, 0.9997, 0.3188], ["Ga", 0.4997, 0.7487, 0.3176], ["Ga", 0.7526, 0.5018, 0.3173], ["As", 0.125, 0.125, 0.2779], ["As", 0.375, 0.375, 0.2779], ["As", 0.125, 0.625, 0.2779], ["As", 0.375, 0.875, 0.2779], ["As", 0.625, 0.125, 0.2779], ["As", 0.875, 0.375, 0.2779], ["As", 0.625, 0.625, 0.2779], ["As", 0.875, 0.875, 0.2779], ["Ga", 0.0, 0.0, 0.2382], ["Ga", 0.25, 0.25, 0.2382], ["Ga", 0.0, 0.5, 0.2382], ["Ga", 0.25, 0.75, 0.2382], ["Ga", 0.5, 0.0, 0.2382], ["Ga", 0.75, 0.25, 0.2382], ["Ga", 0.5, 0.5, 0.2382], ["Ga", 0.75, 0.75, 0.2382], ["As", 0.125, 0.375, 0.1985], ["As", 0.375, 0.125, 0.1985], ["As", 0.125, 0.875, 0.1985], ["As", 0.375, 0.625, 0.1985], ["As", 0.625, 0.375, 0.1985], ["As", 0.875, 0.125, 0.1985], ["As", 0.625, 0.875, 0.1985], ["As", 0.875, 0.625, 0.1985], ["Ga", 0.0, 0.25, 0.1588], ["Ga", 0.25, 0.0, 0.1588], ["Ga", 0.0, 0.75, 0.1588], ["Ga", 0.25, 0.5, 0.1588], ["Ga", 0.5, 0.25, 0.1588], ["Ga", 0.75, 0.0, 0.1588], ["Ga", 0.5, 0.75, 0.1588], ["Ga", 0.75, 0.5, 0.1588], ["As", 0.125, 0.125, 0.1191], ["As", 0.375, 0.375, 0.1191], ["As", 0.125, 0.625, 0.1191], ["As", 0.375, 0.875, 0.1191], ["As", 0.625, 0.125, 0.1191], ["As", 0.875, 0.375, 0.1191], ["As", 0.625, 0.625, 0.1191], ["As", 0.875, 0.875, 0.1191], ["Ga", 0.997, 0.9999, 0.0768], ["Ga", 0.2561, 0.2488, 0.0806], ["Ga", 0.9988, 0.4987, 0.0799], ["Ga", 0.2402, 0.7609, 0.081], ["Ga", 0.5021, 0.9971, 0.0798], ["Ga", 0.7525, 0.2538, 0.0768], ["Ga", 0.4997, 0.4965, 0.0787], ["Ga", 0.7545, 0.7473, 0.0799], ["As", 0.128, 0.3716, 0.0429], ["As", 0.3798, 0.1252, 0.0404], ["As", 0.1299, 0.8817, 0.0348], ["As", 0.3585, 0.6257, 0.0463], ["As", 0.6253, 0.3781, 0.0344], ["As", 0.8761, 0.1269, 0.0343], ["As", 0.622, 0.8625, 0.0418], ["As", 0.8828, 0.6278, 0.0381], ["Ga", 0.0495, 0.2212, 0.0014], ["Ga", 0.2685, 0.0061, 0.995], ["Ga", 0.0271, 0.7315, 0.9978], ["Ga", 0.2261, 0.5206, 0.0051], ["Ga", 0.5256, 0.2159, 0.999], ["Ga", 0.7288, 0.9991, 0.002], ["Ga", 0.4638, 0.7557, 0.0073], ["Ga", 0.7539, 0.5131, 0.9976], ["O", 0.8789, 0.8522, 0.8362], ["Zr", 0.3225, 0.6017, 0.5114], ["Zr", 0.4615, 0.3757, 0.4693], ["O", 0.2797, 0.5821, 0.5688], ["O", 0.4417, 0.4807, 0.5126], ["Zr", 0.2332, 0.1698, 0.9198], ["P", 0.3319, 0.7657, 0.8858], ["P", 0.386, 0.6585, 0.673], ["O", 0.9686, 0.4969, 0.9222], ["O", 0.0583, 0.4841, 0.4443], ["O", 0.7013, 0.9558, 0.7059], ["O", 0.7459, 0.7457, 0.7228], ["O", 0.4251, 0.8456, 0.9016], ["O", 0.3897, 0.3518, 0.4124], ["O", 0.3568, 0.4504, 0.9819], ["Zr", 0.532, 0.5149, 0.8705], ["O", 0.8382, 0.3052, 0.7823], ["P", 0.7134, 0.3378, 0.8738], ["Zr", 0.2708, 0.5486, 0.8281], ["O", 0.9822, 0.5014, 0.7824], ["O", 0.366, 0.0002, 0.5376], ["O", 0.4611, 0.2758, 0.9538], ["P", 0.6749, 0.1768, 0.4529], ["O", 0.5003, 0.654, 0.966], ["Zr", 0.3853, 0.9231, 0.4866], ["Zr", 0.8249, 0.4844, 0.8047], ["O", 0.8194, 0.3852, 0.8517], ["O", 0.5564, 0.6994, 0.7501], ["O", 0.1991, 0.4927, 0.7753], ["Zr", 0.7867, 0.9213, 0.7508], ["O", 0.1315, 0.007, 0.7883], ["O", 0.6751, 0.7441, 0.4409], ["P", 0.9717, 0.7532, 0.838], ["O", 0.2638, 0.3422, 0.9297], ["O", 0.3889, 0.6579, 0.865], ["Zr", 0.724, 0.7452, 0.8524], ["O", 0.0473, 0.3335, 0.9622], ["O", 0.028, 0.7487, 0.8768], ["O", 0.3236, 0.0022, 0.6425], ["O", 0.5469, 0.4915, 0.4398], ["O", 0.3314, 0.0433, 0.9444], ["P", 0.0934, 0.9996, 0.4886], ["Zr", 0.2316, 0.8574, 0.7996], ["Zr", 0.2428, 0.6564, 0.7379], ["O", 0.2513, 0.7193, 0.917], ["O", 0.7262, 0.2043, 0.8805], ["O", 0.4085, 0.4553, 0.8347], ["O", 0.7472, 0.013, 0.5569], ["O", 0.392, 0.8845, 0.9868], ["O", 0.8394, 0.4007, 0.9715], ["O", 0.5929, 0.8598, 0.8355], ["Zr", 0.0938, 0.6294, 0.914], ["O", 0.7322, 0.0728, 0.4724], ["O", 0.7239, 0.8115, 0.5738], ["O", 0.9642, 0.9479, 0.7446], ["O", 0.6769, 0.4226, 0.9043], ["O", 0.4044, 0.9125, 0.7995], ["O", 0.3399, 0.0886, 0.4603], ["O", 0.5998, 0.9281, 0.7681], ["Zr", 0.7041, 0.8859, 0.4702], ["O", 0.742, 0.7562, 0.7887], ["Zr", 0.8819, 0.8925, 0.5506], ["O", 0.2854, 0.7467, 0.6814], ["O", 0.9867, 0.8233, 0.5955], ["P", 0.8802, 0.18, 0.7879], ["O", 0.5998, 0.0784, 0.9791], ["O", 0.3749, 0.769, 0.5938], ["O", 0.1435, 0.6599, 0.4196], ["O", 0.5804, 0.2389, 0.4767], ["Zr", 0.2518, 0.9392, 0.6875], ["O", 0.6699, 0.5816, 0.8372], ["O", 0.1932, 0.9117, 0.4859], ["O", 0.5437, 0.0689, 0.8183], ["O", 0.1252, 0.6141, 0.9749], ["O", 0.4149, 0.9284, 0.7108], ["O", 0.2984, 0.6879, 0.7915], ["Zr", 0.5614, 0.8475, 0.7108], ["Zr", 0.5216, 0.1653, 0.865], ["O", 0.0892, 0.1463, 0.8896], ["O", 0.1493, 0.1287, 0.4951], ["O", 0.9815, 0.7816, 0.9468], ["P", 0.2932, 0.6665, 0.6005], ["O", 0.0863, 0.5854, 0.7266], ["O", 0.1805, 0.2119, 0.4315], ["O", 0.5973, 0.3386, 0.8486], ["O", 0.8014, 0.7963, 0.9054], ["O", 0.0219, 0.0085, 0.4526], ["O", 0.8222, 0.9071, 0.9694], ["O", 0.7683, 0.2678, 0.439], ["P", 0.689, 0.6801, 0.7562], ["O", 0.3515, 0.8638, 0.4219], ["O", 0.7185, 0.63, 0.9619], ["O", 0.1542, 0.1251, 0.9761], ["O", 0.1392, 0.6306, 0.4931], ["O", 0.3494, 0.5954, 0.6348], ["O", 0.8891, 0.6406, 0.8357], ["O", 0.0689, 0.3604, 0.7331], ["P", 0.1545, 0.5746, 0.4548], ["O", 0.552, 0.95, 0.589], ["O", 0.1869, 0.9099, 0.5863], ["O", 0.0661, 0.7607, 0.8081], ["P", 0.1081, 0.8397, 0.6121], ["O", 0.3864, 0.7531, 0.5022], ["O", 0.8991, 0.2849, 0.9156], ["P", 0.3823, 0.3847, 0.9458], ["O", 0.6204, 0.138, 0.4138], ["P", 0.2469, 0.182, 0.4678], ["O", 0.7908, 0.087, 0.7759], ["O", 0.5324, 0.9493, 0.4532], ["Zr", 0.3694, 0.9523, 0.589], ["O", 0.2085, 0.8278, 0.7429], ["P", 0.9378, 0.3831, 0.9429], ["P", 0.062, 0.0385, 0.7529], ["O", 0.2828, 0.5284, 0.4563], ["Zr", 0.9221, 0.1364, 0.885], ["O", 0.8355, 0.8293, 0.5042], ["P", 0.6114, 0.693, 0.9448], ["O", 0.8338, 0.8933, 0.4194], ["O", 0.2991, 0.289, 0.4866], ["O", 0.1418, 0.0559, 0.7193], ["O", 0.5655, 0.0479, 0.8998], ["O", 0.7249, 0.5514, 0.7615], ["Zr", 0.4926, 0.9614, 0.9418], ["O", 0.9199, 0.9787, 0.9122], ["O", 0.5038, 0.7198, 0.67], ["O", 0.5941, 0.895, 0.5214], ["O", 0.109, 0.8809, 0.6525], ["O", 0.9184, 0.1546, 0.8284], ["O", 0.2568, 0.8308, 0.8564], ["P", 0.6486, 0.9161, 0.5607], ["O", 0.3574, 0.1768, 0.8786], ["O", 0.9948, 0.1583, 0.7625], ["P", 0.8781, 0.8656, 0.9329], ["O", 0.1674, 0.7069, 0.6134], ["O", 0.3732, 0.5694, 0.7046], ["O", 0.0165, 0.9834, 0.5232], ["O", 0.4415, 0.4618, 0.9166], ["O", 0.1612, 0.5432, 0.8707], ["P", 0.534, 0.9398, 0.8058], ["O", 0.6153, 0.8277, 0.9497], ["O", 0.6065, 0.6663, 0.9018], ["P", 0.079, 0.4726, 0.7525]]}, "definitions": "The barrier for holes is the channel's valence edge less the insulator's, and that for electrons is the insulator's conduction edge less the channel's. By our own rule, the glass's valence edge passes over one filled level for every 20 anions, which in oxides usually puts it 0.2 to 0.7 eV under the highest, and with nitrogen can put it further. Its conduction edge passes over up to as many empty levels that are spread over fewer than ten atoms.", "run_times": ["r²SCAN and HSE06 on the channel's crystal in our DFT code (8 atoms): 46 s on 16 vCPUs (Intel Xeon).", "melt, quench and vibrations of the glass with PET-MAD, 6 runs (104 atoms): 822 to 900 s each on 4 vCPUs (Intel Xeon).", "r²SCAN relaxation of the glass in our DFT code, 6 runs (104 atoms): 122 to 902 s each on 16 vCPUs (AMD EPYC, Intel Xeon).", "levels of the glass in our DFT code, once with HSE06 and twice with dielectric-dependent PBE0, 6 runs (104 atoms): 188 to 591 s each on 16 vCPUs (AMD EPYC, Intel Xeon).", "melt and quench of the insulator on the channel with PET-MAD, 10 runs (230 atoms): 764 to 1,260 s each on 16 vCPUs (AMD EPYC).", "r²SCAN relaxation of the stack in our DFT code, 10 runs (230 atoms): 311 to 726 s each on 16 vCPUs (AMD EPYC, Intel Xeon)."]}